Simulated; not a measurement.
{"formula": "CsMgH3", "space_group": "R-3m", "property": "point defect", "of": {"defect": "Li on Mg's site", "site": ["Mg", "6c", 0, 0, 0.3791]}, "method": {"name": "r²SCAN supercell at one k-point, searched from several starting structures in PBEsol, corrected for its size, and set against HSE06's band edges", "program": "VASP 6.6.1, with our DFT code for the band edges and the permittivity, and pydefect 0.10.1 for the correction", "known_error": "Twenty-four acceptors' levels were 0.26 eV from measured ones on average, and mostly too deep; formation energies were 0.5 eV off for Schottky and Frenkel pairs, nearly all in halides, and a like calculation of neutral oxygen vacancies was 0.8 eV off."}, "notes": ["This Li has no valence electron left to give once the defect's charge is −1, so at +1 the further holes are on the host's atoms. Only the nearest neighbours are listed, so longer bonds may be left out. HSE06 often makes so wide a gap too narrow, by a few tenths of an eV or, in the widest, by over 2 eV, so levels may lie further from one edge or both than is given, and one just inside the true gap may be missed. The edges' error also passes into the formation energies of charged states, and of those with a shallow or localised carrier.", "The remaining notes are on the crystal's structure and ground state.", "The measured crystal that matches it was made under high pressure, and may be only metastable at normal pressure.", "The gap in r²SCAN is typically 20 to 30% too narrow, by our tests."], "caution": "Some of these results are doubtful; see the notes after them.", "structure": {"cell": {"a": 6.232, "c": 22.249}, "sites": [["Cs", "3a", 0, 0, 0], ["Cs", "6c", 0, 0, 0.2132], ["Mg", "3b", 0, 0, 0.5], ["Mg", "6c", 0, 0, 0.3791], ["H", "9e", 0.5, 0, 0], ["H", "18h", 0.1362, 0.8638, 0.5591]], "relaxed_in": "r²SCAN", "starting_structure": "a measured one, of the deuterated compound, from the Crystallography Open Database"}, "values": {"host_band_gap_eV": 3.67, "stable_charges": [1, -1], "transition_levels": [{"charges": "+1/-1", "above_valence_band_eV": 2.02, "below_conduction_band_eV": 1.65}], "formation_energy_with_fermi_level_at_valence_band_top_eV": {"+1": -0.64, "0": 2.23, "-1": 3.4}, "formation_energy_with_fermi_level_in_mid_gap_eV": 1.2, "growth_for_these_energies": {"chemical_potentials_from_elements_at_0_K_eV": {"Li": -0.53, "Mg": 0.0}, "in_equilibrium_with": ["elemental Mg", "solid Cs₄Mg₃H₁₀ from the Materials Project", "solid LiH from the Materials Project"]}}, "ground_state": {"method": "r²SCAN", "program": "our DFT code", "energy_above_hull_meV_per_atom": 0, "magnetic_order": "none"}, "notes_on_the_results": {"notes": ["Charges from +1 to −1 were calculated, in a supercell of 60 atoms whose images lie 10.3 Å apart. There, at one mean-value k-point, away from Γ, VASP relaxed eleven defect structures with PBEsol, and then, with r²SCAN, the best at each charge that the defect held. A relaxation stops, often at its first step in the second functional, once it is predicted to gain under 4 meV more in the first or 8 meV in the second, and that gain is counted. One that runs out of steps may have up to 50 meV left. The size correction (after Kumagai and Oba) uses a static permittivity of 7.9. Of two sites it is on the one that is lowest at a charge of −1, by 0.20 eV in PBEsol. Its other charges were started only there, and on another site its levels may differ.", "Aligned by the mean electrostatic potential, HSE06's valence-band top lies 0.41 eV below r²SCAN's, and its conduction-band bottom 0.02 eV above r²SCAN's, whose gap is 3.25 eV with the supercell's settings. Unless it is said below, a deep level stays put while those edges move, so its depth changes by that edge's shift.", "The level (+1/−1) takes more than one electron at once (negative U), and there the charge 0 lies 0.85 eV higher.", "At a charge of −1, it has 6 H at 2.06 to 2.27 Å, where Mg had 6 H at 2.01 to 2.07 Å. At a charge of +1, it has 4 H at 1.81 to 2.02 Å, where Mg had 6 H at 2.01 to 2.07 Å (of which 2 H are now 2.78 to 3.33 Å away), and lies 0.5 Å off the site, and one H atom has moved 3.2 Å off its site, and two H have formed a bond of 0.74 Å.", "By these energies the crystal can't form from H₂ at 1000 K and 1 bar (−0.71 eV for H), so the growth that needs the least of that gas is taken, whether or not it is the best.", "With the Fermi level less than 0.64 eV above the valence-band top, or less than 0.27 eV below the conduction-band bottom, its energy is below zero, so it would form until it had pushed the Fermi level back.", "Another form of this crystal is 3 meV per atom lower, so this one may be unstable to a distortion that this supercell can't hold."]}, "run_times": {"this_property": ["Our DFT code, r²SCAN single point (15 atoms, 49 k-points): 6 s on 4 vCPUs (Intel Xeon).", "Our DFT code, HSE06 single point with band energies (15 atoms, 25 k-points, bands at 2 k-points): 21 s on 16 vCPUs (AMD EPYC).", "Our DFT code, r²SCAN single point with band energies (15 atoms, 108 k-points, bands at 4 k-points): 10 s on 4 vCPUs (Intel Xeon).", "Our DFT code, r²SCAN DFPT Γ-point phonons, permittivity and Born charges with their ground state (15 atoms, 49 k-points, further k-points of its own for the field's response): 17 s on 16 vCPUs (AMD EPYC).", "pydefect, finite-size charge corrections, 10 runs: 2 to 3 s each on 4 vCPUs (Intel Xeon), summing to 26 s.", "Its runs, timed or not, include those on the perfect crystal, and any on an element, but not those behind its hull of competing phases."]}}